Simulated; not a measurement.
{"formula": "Y2OS2", "space_group": "P2_1/c", "property": "point defect", "of": {"defect": "N on O's site"}, "method": {"name": "HSE06 supercell at one k-point, with the atoms held where r²SCAN left them after a search in PBEsol, and corrected for its size", "program": "VASP 6.6.1, with our DFT code for the band gap and the permittivities, and pydefect 0.10.1 for the correction"}, "notes": ["Charges from +3 to −1 were calculated, in a supercell of 60 atoms whose images lie 9.7 Å apart. There, at one mean-value k-point, away from Γ, VASP relaxed 18 defect structures with PBEsol, and then, with r²SCAN, the best at each charge that the defect held. A relaxation stops, often at its first step in the second functional, once it is predicted to gain under 4 meV more in the first or 8 meV in the second, and that gain is counted. One that runs out of steps may have up to 50 meV left. The size correction (after Kumagai and Oba) uses a static permittivity of 15.8 to 17.3 by axis.", "VASP then ran HSE06 on six of the defect's structures and on the perfect cell, with the atoms held. Those are the states that were stable in r²SCAN or might become so, and the hybrid hasn't tested any other charge. The valence-band top is the perfect cell's highest level, moved by r²SCAN's step from its k-point to the true top, and the gap of 3.6 eV is HSE06's by our DFT code.", "Only the nearest neighbours are listed, so longer bonds may be left out.", "The remaining notes are on the crystal's structure and ground state.", "The gap in r²SCAN is typically 20 to 30% too narrow, by our tests."], "caution": "Some of these results are doubtful; see the notes after them.", "structure": {"cell": {"a": 8.282, "b": 6.89, "c": 6.866, "beta": 99.48}, "sites": [["Y", "4e", 0.0757, 0.1444, 0.3217], ["Y", "4e", 0.3612, 0.5541, 0.2497], ["O", "4e", 0.1166, 0.0872, 0.6494], ["S", "4e", 0.1801, 0.6335, 0.5758], ["S", "4e", 0.4241, 0.2234, 0.4694]], "relaxed_in": "r²SCAN", "starting_structure": "a measured one from the Crystallography Open Database"}, "values": {"host_band_gap_eV": 3.58, "stable_charges": [3, 1, -1], "further_charges_may_be_stable": true, "transition_levels": [{"charges": "+3/+1", "above_valence_band_eV": 0.36, "below_conduction_band_eV": 3.22}, {"charges": "+1/-1", "above_valence_band_eV": 0.98, "below_conduction_band_eV": 2.6}]}, "ground_state": {"method": "r²SCAN", "program": "our DFT code", "energy_above_hull_meV_per_atom": 11, "magnetic_order": "none"}, "notes_on_the_results": {"notes": ["As the Fermi level rises through the gap, the defect's charge goes from +3 to +1, then −1. (+3/+1) lies 0.36 eV above the valence-band top and 3.22 eV below the conduction-band bottom. It takes more than one electron at once, but there the charge +2 lies 0.00 eV higher, so near that a negative U isn't shown. (+1/−1) lies 0.98 eV above the valence-band top and 2.60 eV below the conduction-band bottom. It takes more than one electron at once (negative U), and there the charge 0 lies 0.38 eV higher.", "Counting from the valence-band top, the study from r²SCAN's energies, in the same gap, has (+3/+2) at 0.21 eV; (+2/+1) at 0.42 eV; (+1/−1) at 0.94 eV.", "At a charge of −1, it has 4 Y at 2.19 to 2.24 Å, where O had 4 Y at 2.25 to 2.29 Å. At a charge of +1, it has 1 S at 1.76 Å and 3 Y at 2.25 to 2.39 Å, where O had 4 Y at 2.25 to 2.29 Å (of which 1 Y is now 3.42 Å away), and lies 1.0 Å off the site. At a charge of +3, it has 1 S at 1.63 Å and 2 Y at 2.32 to 2.35 Å, where O had 4 Y at 2.25 to 2.29 Å (of which 2 Y are now 2.51 to 3.59 Å away), and lies 1.1 Å off the site, and one S atom has moved 1.4 Å off its site, and two S have formed a bond of 2.18 Å.", "HSE06 often makes so wide a gap too narrow, by a few tenths of an eV or, in the widest, by over 2 eV, so levels may lie further from one edge or both than is given, and one just inside the true gap may be missed."], "on_the_method": {"known_error": "Only two deep acceptors' levels were checked, which were 0.06 and 0.13 eV deeper than measured."}}, "run_times": {"this_property": ["Our DFT code, r²SCAN single point (20 atoms, 24 k-points): 11 s on 4 vCPUs (AMD EPYC).", "Our DFT code, HSE06 single point with band energies (20 atoms, 24 k-points, bands at 1 k-point): 1.8 min on 16 vCPUs (AMD EPYC).", "Our DFT code, r²SCAN single point with band energies (20 atoms, 54 k-points, bands at 4 k-points): 18 s on 4 vCPUs (AMD EPYC).", "Our DFT code, r²SCAN DFPT Γ-point phonons, permittivity and Born charges with their ground state (20 atoms, 24 k-points, further k-points of its own for the field's response): 55 s on 16 vCPUs (AMD EPYC).", "pydefect, finite-size charge corrections, 32 runs: 2 to 4 s each on 4 vCPUs, summing to 78 s.", "Its runs, timed or not, include those on the perfect crystal, and the semilocal search for the defect's structures."]}}